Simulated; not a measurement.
{"what": "The least recoil energy that knocks AlF off a surface, as in sputtering and in the ion step of plasma atomic layer etching", "surface": "bare Al(111), then modified (added F: 6 in the cell, or 7.3 per nm²)", "kick": "It's given to the group AlF, led by its Al, with ligands that it shared with its neighbours, along the outward normal. All its atoms get the same velocity, whereas a real collision usually hits one. Of a recoil of the Al alone, only 59% would be the motion of the group as a whole, so its threshold could be quite different.", "series": "Other records change the material, its ending, the modifier, its coverage, the kicked atoms or the angle.", "method": "Born–Oppenheimer molecular dynamics in plane-wave PAW DFT, with r²SCAN in VASP, a cutoff of 400 eV and no dipole correction. It has a shifted 2×2 mesh, Gaussian smearing of 0.2 eV, whose free energy it follows, and the PAW files Al and F.", "search": "The kicked atoms are given one common velocity, and the rest start still, at 0 K. Velocity Verlet moves them on VASP's forces, with no thermostat and a time step that keeps each move under about 0.1 Å. As bonds stretch, the electrons are solved again from spin-polarised starts, and a lower state is taken. A trial near the threshold then goes back to about where that state became the lower. The energy that it still gains is added to the outward motion of the kicked atoms and their ligands. A trial ends once the leading atom has turned back, or has come clear, with whatever it carries, by 2.5 Å more than the covalent radii's sum and at least 4 Å, or by 0.8 Å less once it's over the whole slab and pulled by under 0.2 eV/Å. One that does neither in 1.6 ps or 700 steps, or that nears the slab's next image, counts as not leaving. One that is clear counts as leaving if it has energy to spare. That is its kinetic energy along the normal, less the binding that remains and the numerical drift of the total energy, of which a hot molecule, or one with atoms that weren't kicked, is charged only its rise's share. The binding comes from the slab and the fragment calculated apart, each neutral and as it stands. Kicks are tried until one that takes it off and one that doesn't lie within 6%. That assumes that a stronger kick never does less, which can fail where the atom runs into others or can take them with it. Where that seemed likely, a weaker kick was tried too.", "limits": "This is one site and one direction, and counts only the first flight. What leaves is taken to be neutral, and the electrons stay in their lowest state that was found. Their total spin is free to change, which a real flight may be too quick for, and would then cost more. There are no vibrations, which would spread the threshold, and no spin–orbit coupling, which would lower it for a heavy open-shell atom. It isn't the ion energy at which sputtering begins, since an ion passes on only part of its energy, and that has to be turned outwards.", "check_against_measurements": "Three thresholds in r²SCAN were checked against electron-beam damage. A threshold's largest part is the energy to free an atom, which was checked by 24 elements' cohesive energies, without zero-point or spin–orbit terms. In r²SCAN those are a mean of 0.36 eV (6%) off, and the differences between elements 0.51 eV (25%), of which 94% have the right sign. The three thresholds meet the marks that were set beforehand, but those differences miss theirs, of 20%, so a comparison between elemental solids is rough. Al's own cohesive energy is 3.61 eV, 6.5% over the measured one (Kittel, 2005). Its bonds to other elements weren't checked.", "slab": "Al₆₀F₆, over 83 Å². The slab was cut from the bulk crystal, with 5 atomic layers. The lowest 2 are held at the bulk's places. The modified layer is the lowest, in r²SCAN+rVV10 in our DFT code, of those that learned potentials proposed after 8,640 trial structures. A plasma leaves a layer that is less ordered, and often thicker. Its lattice is r²SCAN+rVV10's, from our DFT code. Its free atoms were relaxed in r²SCAN in VASP, to a largest force of 0.03 eV/Å.", "threshold_in_r²SCAN": {"eV": 5.22, "between_eV": [5.084, 5.364], "found": "as the middle of those two kicks, to within 2.7%", "the_Al_leaves_just_above_it_as": "AlF", "ratio_to_the_frozen_removal_energy": 1.25}, "the_kicked_atoms": {"about": "In r²SCAN, before the kick. Bonds are judged by distance, up to 1.25 times the covalent radii's sum, but none is counted between a compound's cations, and only one for an H on a non-metal. Bader's charges scatter by about 0.1 e between like atoms.", "kicked_mass_Da": 46.0, "depth_of_the_Al_under_the_highest_atom_Å": 4.69, "bonds_to_the_rest_Å": {"Al–Al": [2.79, 2.8, 2.81, 2.81, 2.82, 2.83, 2.89], "F–Al": [1.78]}, "bonds_within_the_group_Å": {"Al–F": [1.86]}, "Bader_charges_e": {"the_kicked_Al": 0.52, "the_whole_group": -0.43, "mean_of_the_atoms_that_hold_it": {"Al": 0.16}}}, "frozen_removal_energy": {"about": "The energy to take the kicked atoms far away with every atom frozen, theirs and the slab's, as single points on the r²SCAN structure. The slab and the free atoms are each neutral, and each the lowest that a few starting spins led to. The other methods start from r²SCAN's electronic states, and only rVV10 has long-range dispersion. Nothing relaxes, so it's more than a desorption energy.", "eV": {"r²SCAN": 4.17, "r²SCAN+rVV10": 4.38, "PBEsol": 3.96, "RPBE": 3.09}, "the_methods": "agree that it costs energy", "spread_eV": 1.29, "spread_%_of_r²SCAN's": 30.8, "moments_in_r²SCAN_μB": {"free AlF": 0, "the slab that is left": 0.0}}, "trials_in_r²SCAN": [{"kick_eV": 5.084, "outcome": "the Al turned back", "after_fs": 511, "steps_calculated": 165, "highest_rise_of_the_group's_centre_Å": 4.04, "drift_of_the_total_energy_%_of_the_kick": -0.1}, {"kick_eV": 5.364, "outcome": "AlF leaves", "after_fs": 388, "steps_calculated": 129, "highest_rise_of_the_group's_centre_Å": 5.72, "kinetic_energy_along_the_normal_eV": 0.11, "binding_that_remains_eV": 0.0, "spare_eV": 0.12, "drift_of_the_total_energy_%_of_the_kick": -0.2}, {"kick_eV": 5.659, "outcome": "AlF leaves", "after_fs": 221, "steps_calculated": 80, "highest_rise_of_the_group's_centre_Å": 5.11, "kinetic_energy_along_the_normal_eV": 0.41, "binding_that_remains_eV": 0.04, "spare_eV": 0.36, "drift_of_the_total_energy_%_of_the_kick": 0.1}, {"kick_eV": 6.135, "outcome": "AlF leaves", "after_fs": 192, "steps_calculated": 75, "highest_rise_of_the_group's_centre_Å": 5.42, "kinetic_energy_along_the_normal_eV": 0.9, "binding_that_remains_eV": 0.07, "spare_eV": 0.83, "drift_of_the_total_energy_%_of_the_kick": 0.1}], "the_slowest_flight_that_left": {"about": "In r²SCAN, after the kick of 5.364 eV. The rise, the kinetic energy and the pull are along the normal, for the centre of mass of the kicked atoms with any ligands that hung on them, less any that have broken away. Their moment is that within the PAW spheres, which hold only part of it.", "columns": ["fs", "rise_Å", "kinetic_energy_eV", "the_cell's_potential_energy_eV", "pull_back_eV_per_Å", "moment_μB"], "rows": [[12.7, 0.59, 4.62, 0.66, 1.99, 0.0], [23.1, 1.02, 3.71, 1.37, 2.17, 0.0], [37.01, 1.53, 2.72, 2.11, 1.77, 0.0], [53.89, 2.05, 1.88, 2.8, 1.5, 0.0], [74.13, 2.56, 1.24, 3.37, 0.96, 0.0], [97.78, 3.05, 0.83, 3.77, 0.8, 0.0], [126.13, 3.52, 0.5, 4.03, 0.58, 0.0], [168.63, 4.03, 0.25, 4.21, 0.26, 0.0], [224.2, 4.52, 0.15, 4.26, 0.05, 0.0], [289.58, 5.02, 0.13, 4.19, 0.01, 0.0], [358.23, 5.51, 0.11, 4.24, 0.03, 0.0]], "hardest_pull_eV_per_Å": 2.18, "at_a_rise_of_Å": 0.93, "as_AlF_comes_clear": {"angle_from_the_normal_deg": 31, "kinetic_energy_of_its_sideways_motion_eV": 0.04, "kinetic_energy_of_its_rotation_and_vibration_eV": 0.35, "kinetic_energy_of_the_slab_eV": 0.53, "largest_move_of_an_atom_of_the_slab_Å": 0.75}}, "tests_of_the_method": {"The frozen removal energy in r²SCAN on a shifted 4×4 mesh": {"eV": 4.18, "difference_eV": 0.01, "difference_%": 0.2}}, "structure": {"about": "In Å, with atoms counted from 0.", "cell": [[9.77, 0.0, 0.0], [-4.885, 8.461, 0.0], [0.0, 0.0, 27.8]], "symbols": ["Al", "Al", "Al", "Al", "Al", "Al", "Al", "Al", "Al", "Al", "Al", "Al", "Al", "Al", "Al", "Al", "Al", "Al", "Al", "Al", "Al", "Al", "Al", "Al", "Al", "Al", "Al", "Al", "Al", "Al", "Al", "Al", "Al", "Al", "Al", "Al", "Al", "Al", "Al", "Al", "Al", "Al", "Al", "Al", "Al", "Al", "Al", "Al", "Al", "F", "F", "Al", "Al", "Al", "Al", "Al", "Al", "Al", "Al", "Al", "Al", "Al", "F", "F", "F", "F"], "positions": [[-1.628, 2.82, 2.0], [-1.628, 5.64, 2.0], [-4.071, 7.051, 2.0], [0.814, 1.41, 2.0], [0.814, 4.23, 2.0], [3.256, 0.0, 2.0], [3.256, 2.82, 2.0], [3.256, 5.64, 2.0], [0.814, 7.051, 2.0], [5.699, 1.41, 2.0], [5.699, 4.23, 2.0], [8.141, 0.0, 2.0], [-0.814, 1.41, 4.303], [-0.814, 4.23, 4.303], [-3.256, 5.64, 4.303], [1.628, 0.0, 4.303], [1.628, 2.82, 4.303], [-0.814, 7.051, 4.303], [4.071, 1.41, 4.303], [4.071, 4.23, 4.303], [1.628, 5.64, 4.303], [6.513, 0.0, 4.303], [6.513, 2.82, 4.303], [4.071, 7.051, 4.303], [-0.006, -0.007, 6.688], [-0.012, 2.818, 6.716], [-2.461, 4.216, 6.688], [-2.458, 7.049, 6.673], [2.436, 1.408, 6.707], [-0.007, 5.635, 6.67], [4.871, -0.009, 6.688], [4.881, 2.82, 6.671], [2.431, 4.216, 6.657], [2.447, 7.034, 6.688], [7.33, 1.391, 6.67], [4.873, 5.623, 6.701], [-4.073, 7.015, 9.067], [0.812, 1.417, 9.052], [-1.665, 2.829, 9.059], [-1.64, 5.651, 9.021], [3.276, 0.004, 9.025], [0.84, 4.244, 9.072], [0.849, 7.024, 9.06], [5.711, 1.43, 9.02], [8.127, -0.027, 9.065], [5.67, 4.246, 9.23], [-3.216, 2.847, 11.571], [-3.088, 5.74, 11.551], [6.495, 0.066, 11.376], [-3.169, 5.692, 13.602], [-3.563, 4.336, 16.081], [3.25, 2.863, 9.064], [3.262, 5.638, 9.085], [-3.931, 4.456, 14.497], [1.668, 0.072, 11.37], [-0.79, 1.452, 11.387], [1.656, 2.884, 11.39], [-0.792, 4.228, 11.311], [2.949, 5.686, 13.158], [4.132, -1.328, 11.33], [4.13, 7.136, 11.373], [4.059, 1.459, 11.296], [-3.618, 3.06, 13.558], [1.855, 6.23, 14.279], [-5.604, 4.855, 14.274], [2.317, 4.116, 12.62]], "held_atoms": [0, 1, 2, 3, 4, 5, 6, 7, 8, 9, 10, 11, 12, 13, 14, 15, 16, 17, 18, 19, 20, 21, 22, 23], "kicked_atoms": [56, 65], "direction_of_the_kick": [0, 0, 1], "moves_of_over_0.2_Å_by_the_end_of_the_trial_at_5.364_eV": {"Al 48": [0.01, -0.04, -0.21], "F 49": [0.33, -0.14, -0.06], "F 50": [-0.31, 0.1, -0.1], "Al 52": [0.02, 0.07, 0.33], "Al 53": [0.17, -0.09, -0.15], "Al 55": [0.02, 0.06, -0.26], "Al 56": [-1.41, -0.86, 6.65], "Al 58": [0.26, 0.43, 0.29], "F 62": [0.12, -0.18, -0.01], "F 63": [-0.04, -0.72, -0.21], "F 64": [0.19, -0.09, -0.43], "F 65": [-1.58, -0.94, 4.39]}}, "run_times": ["r²SCAN relaxation in VASP (66 atoms): 1,501 s on 32 vCPUs (AMD EPYC).", "single point in VASP (r²SCAN), 7 runs (64 to 66 atoms): 202 to 542 s each on 32 vCPUs (AMD EPYC, Intel Xeon).", "single points of a free atom or molecule in VASP, in several spin states (r²SCAN), 4 runs (2 atoms): 30 to 80 s each on 16 vCPUs (AMD EPYC, Intel Xeon).", "a leg of a r²SCAN trajectory in VASP, 6 runs (66 atoms): 950 to 7,182 s each on 32 vCPUs (AMD EPYC).", "single points in VASP (r²SCAN, r²SCAN+rVV10, PBEsol, RPBE), 2 runs (64 to 66 atoms): 265 to 517 s each on 32 vCPUs (AMD EPYC, Intel Xeon).", "single points of a free atom or molecule in VASP, in several spin states (r²SCAN, r²SCAN+rVV10, PBEsol, RPBE) (2 atoms): 84 s on 16 vCPUs (Intel Xeon).", "r²SCAN single point in VASP, with Bader's charges by critic2 (66 atoms): 211 s on 32 vCPUs (AMD EPYC)."]}